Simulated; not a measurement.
{"formula": "FeCoAs", "space_group": "P-62m", "property": "surface energy and work function", "of": {"face": "(1 1 -2 1)", "terminations": ["2 As, with 2 Fe at 0.22 Å beneath it as cut", "CoAs, with Fe at 0.43 Å beneath it as cut"]}, "method": {"name": "r²SCAN on a slab", "program": "dft", "known_error": "In our r²SCAN tests on four faces of Fe and Ni, work functions were 0.25 to 1.0 eV too low, and Fe's mean surface energy matched measurement; other magnets' are untested."}, "notes": ["The slab was started in the crystal's magnetic order, and no other was tried at the face.", "The surface stress is rough: in our test on one face of a metal, it went from 0.8 to 1.9 N/m with the mesh and the thickness.", "The moments are sizes, for each element's outermost atoms, however deep those lie. Each is within a sphere whose radius is about 0.4 of its atom's shortest bond, so a change in that bond at the face changes the value by that alone.", "The cut breaks 18.5 Fe–Co (2.72 to 2.79 Å), 14.4 Fe–As (2.43 to 2.56 Å), 10.3 Co–As (2.28 to 2.35 Å) and 4.1 Co–Co (2.63 Å) bonds per nm², for the two new faces together.", "The slab's two sides differ, so its energy and stress are their means, and any pair of numbers is in the order of the terminations.", "The slab is bare and stoichiometric. A learned potential (PET-OMat) chose its cut and starting positions, from which r²SCAN relaxed it, with its middle held. A reconstruction may have been missed, and no other thickness was tried.", "The remaining notes are on the crystal's structure and ground state.", "r²SCAN puts the magnetic metals Cr, Fe and Co too low in energy beside many of their compounds, so one that has been made can seem unstable, most of all where that element is among its competing phases.", "r²SCAN can give a metal moments that are too large, or that the real one lacks, and can choose the wrong order."], "structure": {"cell": {"a": 6.006, "c": 3.59}, "sites": [["Fe", "3f", 0.4054, 0, 0], ["Co", "3g", 0.7468, 0, 0.5], ["As", "1a", 0, 0, 0], ["As", "2d", "1/3", "2/3", 0.5]], "relaxed_in": "r²SCAN", "starting_structure": "a calculated one from the Open Quantum Materials Database", "slab": {"atoms": 90, "thickness_A": 11.5, "surface_cell": {"a": 9.36, "b": 10.4, "gamma": 90.0}}}, "values": {"mean_surface_energy_J_per_m2": 1.1, "work_function_eV": [4.86, 4.65], "mean_tensile_surface_stress_averaged_over_directions_N_per_m": 2.5, "outer_atoms_move_out_from_slab_middle_A": [{"As": 0.41}, {"Co": -0.34, "As": 0.31}], "moment_within_spheres_of_topmost_atoms_μB": [{"Fe": 2.98}, {"Fe": 3.13}], "their_moment_within_spheres_in_the_crystal_μB": [{"Fe": 2.81}, {"Fe": 2.81}]}, "ground_state": {"method": "r²SCAN", "program": "dft", "energy_above_hull_meV_per_atom": 201, "magnetic_order": "antiferromagnetic"}, "run_times": {"this_property": ["The learned potential PET-OMat, first guess at the structure, which DFT may not use (18 atoms): 7 s on 4 vCPUs (Intel Xeon).", "The learned potential PET-OMat, screening and relaxations of candidate slabs, 3 runs (at most 96 atoms): from 60 s (1 face) to 3.2 min (6 faces) on 16 vCPUs, summing to 5.4 min.", "r²SCAN relaxation in a fixed cell, 3 runs (spin-polarised, cell with vacuum): from 1.8 min (36 atoms, 36 k-points, 7 steps) to 21 min (90 atoms, 16 k-points, 12 steps) on 16 vCPUs (AMD EPYC), summing to 27 min.", "r²SCAN single point, 6 runs (spin-polarised): from 43 s (18 atoms, 810 k-points) to 6.6 min (90 atoms, 36 k-points, cell with vacuum) on 16 vCPUs (AMD EPYC), summing to 18 min.", "Together these used 14 vCPU-hours.", "These runs were for 3 cuts of its faces together."]}}